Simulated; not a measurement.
{"formula": "Pb2Nb2O3(SeO3)4", "space_group": "C2/c", "property": "relaxed structure and ground state", "method": {"name": "RPBE", "program": "dft", "in_general": "The crystal is relaxed with density functional theory in a plane-wave PAW code, using RPBE, a GGA functional, with spin. DFT starts from a learned potential's guess (PET-MAD or PET-OMat) where that lies near the starting structure, and from the starting structure too where the guess goes far. A few collinear magnetic orders are tried wherever a moment survives, and the relaxation keeps the starting symmetry unless such an order lowers it. All this is at 0 K, for perfectly ordered crystals, without zero-point energy, spin–orbit coupling, a Hubbard U or long-range dispersion forces.", "caveats": ["Spin–orbit coupling, which is left out, may narrow this gap. In our tests on 186 insulators with lead, pooled over methods from PBE and r²SCAN to hybrids and G₀W₀, it took 0.3 eV off the gap in the median, and up to 1.4."]}, "values": {"volume_Å3_per_atom": 17.8, "density_g_per_cm3": 4.69, "formation_energy_eV_per_atom": -1.342, "band_gap_eV": 3.01, "least_direct_gap_eV": 3.05, "magnetic_order": "none"}, "structure": {"cell": {"a": 27.199, "b": 7.414, "c": 8.146, "beta": 94.4}, "sites": [["Pb", "8f", 0.206, 0.1015, 0.3233], ["Nb", "8f", 0.0702, 0.4921, 0.2329], ["Se", "8f", 0.0805, 0.0981, 0.5147], ["Se", "8f", 0.1878, 0.3966, 0.9326], ["O", "4e", 0, 0.5004, 0.25], ["O", "8f", 0.0748, 0.2413, 0.6878], ["O", "8f", 0.0746, 0.2392, 0.3434], ["O", "8f", 0.0735, 0.4221, 0.0262], ["O", "8f", 0.1411, 0.0438, 0.5305], ["O", "8f", 0.1475, 0.4961, 0.2866], ["O", "8f", 0.2174, 0.243, 0.8179], ["O", "8f", 0.2323, 0.4336, 0.4482]], "relaxed_in": "RPBE", "starting_structure": "a measured one from the Crystallography Open Database", "before_relaxation": {"space_group": "C2/c", "cell": {"a": 26.493, "b": 7.001, "c": 7.686, "beta": 94.5}, "sites": [["Pb", "8f", 0.2024, 0.1119, 0.3125], ["Nb", "8f", 0.071, 0.4913, 0.2371], ["Se", "8f", 0.0787, 0.0733, 0.5139], ["Se", "8f", 0.1888, 0.391, 0.938], ["O", "4e", 0, 0.4969, 0.25], ["O", "8f", 0.074, 0.2281, 0.6875], ["O", "8f", 0.0751, 0.2215, 0.3364], ["O", "8f", 0.0747, 0.4265, 0.0152], ["O", "8f", 0.1396, 0.0171, 0.532], ["O", "8f", 0.1481, 0.4935, 0.2856], ["O", "8f", 0.2171, 0.2339, 0.8131], ["O", "8f", 0.2345, 0.4374, 0.4517]]}}, "measured": ["Measured at an unlisted temperature: a = 26.493 Å, b = 7.001 Å, c = 7.686 Å and β = 94.50° (Li et al., Inorganic Chemistry, 2010; COD 4315915). The relaxed volume is 15.2% larger. In the measured cell, the relaxed fractional coordinates put every atom within 0.20 Å of its measured place."], "notes_on_the_results": {"notes": ["Relaxed Pb₂Nb₂O₃(SeO₃)₄: space group C2/c, 46 atoms in the primitive cell, 17.80 Å³ per atom, 4.69 g/cm³", "Neighbours: Pb has 5 O at 2.42 to 2.74 Å [2 more O at 3.05 to 3.13 Å]. Nb has 6 O (5 at 1.77 to 2.12 and 1 at 2.47 Å) [NbO₆ octahedron, uneven bonds, angles 79 to 102°]. Se1 and Se2 have 3 O at 1.69 to 1.78 Å [SeO₃ trigonal pyramid]. O1 has 2 Nb at 1.93 Å (176° apart). O2, O3 and O6 have 1 Se at 1.74 to 1.78 Å and 1 Nb at 2.02 to 2.12 Å (Se–O–Nb 135 to 153°). O4 has 2 Nb at 1.77 and 2.47 Å (148° apart). O5 has 1 Se at 1.69 Å and 1 Pb at 2.57 Å (Se–O–Pb 129°). O7 has 1 Se at 1.71 Å and 2 Pb at 2.57 and 2.71 Å. O8 has 1 Se at 1.74 Å and 2 Pb at 2.42 and 2.74 Å. The shortest Nb–Nb distance is 3.85 Å.", "Formation energy: −1.342 eV per atom, from fcc Pb (space group Fm-3m), bcc Nb (space group Im-3m), trigonal Se (space group P3_121) and O₂ molecules.", "Magnetism: no moments survive from a start with parallel spins.", "Band gap (RPBE): 3.01 eV, indirect, from the zone-boundary point k = (0.5, 0.5, 0) to Γ. The least direct gap is 3.05 eV, at Γ. Spin–orbit coupling, which is left out, may narrow this gap. In our tests on 186 insulators with lead, pooled over methods from PBE and r²SCAN to hybrids and G₀W₀, it took 0.3 eV off the gap in the median, and up to 1.4. Here k is in the reciprocal axes of the conventional cell."]}, "run_times": {"this_calculation": ["The learned potential PET-MAD, first guess at the structure, which DFT may not use (46 atoms): 17 s on 4 vCPUs (AMD EPYC).", "RPBE single point, 2 runs (46 atoms): 17 s (15 k-points, spin-polarised) and 47 s (60 k-points) on 16 vCPUs.", "RPBE relaxation (46 atoms, 15 k-points, 12 steps): 61 s on 16 vCPUs (AMD EPYC).", "RPBE single point with band energies, 2 runs (46 atoms, 15 k-points): 20 s (bands at 20 k-points) and 28 s (bands at 38 k-points) on 16 vCPUs (Intel Xeon).", "Together these used 47 vCPU-minutes."]}}